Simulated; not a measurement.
{"formula": "Cs3Rb3VI8", "space_group": "R-3m", "property": "relaxed structure and formation energy", "method": {"name": "r²SCAN+U+rVV10 (U = 1 eV on V)", "program": "our DFT code", "known_error": "On oxides and halides with a U in our tests, it missed measured formation enthalpies by 0.03 eV per atom and volumes by 2% on average. Its competing phases and elements may have used any of our builds. Put on one zero, their energies agreed within 0.13 meV per atom in nine of ten, but about one magnetic run in fifty ended in another state."}, "notes": ["A learned potential took the relaxation's first steps, and DFT finished it. No distortion of lower symmetry was looked for, except any that an order of spins or orbitals brings, so the crystal may be unstable against one.", "The values with spin–orbit coupling rest on a further run, with no atom moved and the spins started along c. All the others leave it out. In our tests on six compounds, our DFT code and VASP differed by 0.01 eV per atom on average in the coupling's effect on the formation energy.", "The hull is built from a list of measured and predicted phases of these elements, in the same method. Most of those were relaxed by a learned potential and then loosely by DFT, which in a few left the potential's cell as it was.", "The energies of the metals with a U, and of O₂, F₂ and Cl₂, each have a shift that is fitted to measured formation enthalpies.", "A label such as I1 counts that element's sites, in the structure's order.", "The formation energy is relative to bcc Cs, bcc Rb, V's fitted energy and solid I₂.", "Our list of phases has no other structure of this formula, so none was compared.", "In our tests on five chlorides and bromides, the gap in r²SCAN with a U was up to 1.5 eV too narrow.", "r²SCAN+U+rVV10 can choose the wrong magnetic order, or give one to a crystal that really has none."], "caution": "Some of these results are doubtful; see the notes after them.", "values": {"formation_energy_eV_per_atom": -1.501, "energy_above_hull_meV_per_atom": 67, "band_gap_eV": 2.94, "gap_is_direct": true, "least_direct_gap_eV": 2.94, "density_g_per_cm3": 3.61, "volume_Å3_per_atom": 52.85, "magnetic_order": "ferromagnetic", "kind_of_order_is_decided_in_this_method": false, "net_moment_μB_per_formula_unit": 3.0, "formation_energy_with_spin_orbit_eV_per_atom": -1.487, "band_gap_with_spin_orbit_eV": 2.9, "dimensions_of_bonding": 3, "is_polar": false, "nearest_neighbours_Å": {"V–I": 2.94, "Rb–I": 3.59, "Cs–I": 3.76}, "neighbours": {"Cs": "6 I (2 at 3.76 and 4 at 3.82 Å) [CsI₆ octahedron, angles 66 to 114°]", "Rb": "6 I (2 at 3.59 and 4 at 3.67 Å) [RbI₆ octahedron, angles 69 to 111°]", "V": "6 I at 2.94 Å [VI₆ octahedron]", "I1": "3 Rb at 3.59 Å and 3 Cs at 3.76 Å", "I2": "1 V at 2.94 Å, 2 Rb at 3.67 Å and 2 Cs at 3.82 Å"}, "lowest_mixture_of_other_formulas": [{"formula": "RbI", "space_group": "Fm-3m", "share_of_atoms": 0.4, "formation_energy_eV_per_atom": -1.71, "structure_is_from": "the Materials Project"}, {"formula": "CsVI3", "space_group": "P6_3/mmc", "share_of_atoms": 0.333, "formation_energy_eV_per_atom": -1.212, "structure_is_from": "the Materials Project"}, {"formula": "CsI", "space_group": "Pm-3m", "share_of_atoms": 0.267, "formation_energy_eV_per_atom": -1.802, "structure_is_from": "the Materials Project"}], "energy_above_that_mixture_meV_per_atom": 67}, "structure": {"cell": {"a": 10.235, "c": 26.214}, "sites": [["Cs", "9d", 0.5, 0, 0.5], ["Rb", "9e", 0.5, 0, 0], ["V", "3a", 0, 0, 0], ["I", "6c", 0, 0, 0.2553], ["I", "18h", 0.1361, 0.8639, 0.0644]], "relaxed_in": "r²SCAN+U+rVV10 (U = 1 eV on V)", "before_relaxation": {"source": "a calculated one from the Alexandria database", "space_group": "R-3m", "cell": {"a": 10.478, "c": 26.498}, "sites": [["Cs", "9d", 0.5, 0, 0.5], ["Rb", "9e", 0.5, 0, 0], ["V", "3a", 0, 0, 0], ["I", "6c", 0, 0, 0.2548], ["I", "18h", 0.1326, 0.8674, 0.0632]]}}, "notes_on_the_results": {"notes": ["Another state ties with parallel spins, which are shown by convention.", "The magnetic order is undecided, since the lowest states are too close to rank with confidence. The spins lie 10.2 Å or more apart and hardly couple, so they would be paramagnetic at all but the lowest temperatures.", "The gap depends on the order: in r²SCAN+U+rVV10 and on the same k-points, another state, with opposed spins and no net moment, has a gap that is 0.05 eV wider.", "Occupations of the d shells' natural orbitals, out of 1 for each spin, with U = 1 eV on V: V, majority 0.99 × 3, 0.17 × 2 and minority 0.12 × 2, 0.02 × 3.", "The band gap is direct, at the zone-boundary point k = (0, 0.5, 1). Both edges of the gap belong to the majority spin. Here k is in the reciprocal axes of the conventional cell."]}, "run_times": {"relaxation_and_ground_state": ["The learned potential PET-OMat, first guess at the structure, which DFT may not use (15 atoms): 12 s on 4 vCPUs (AMD EPYC).", "Our DFT code, r²SCAN+U+rVV10 single point, 4 runs: from 12 s (15 atoms, 2×2×2 k-mesh, light settings) to 40 s (30 atoms, 4 k-points, spin-polarised, light settings) on 4 vCPUs (Intel Xeon), summing to 1.8 min.", "Our DFT code, r²SCAN+U+rVV10 single point, 2 runs (30 atoms, 4 k-points, spin-polarised, light settings): 11 to 16 s each on 16 vCPUs (Intel Xeon).", "Our DFT code, r²SCAN+U+rVV10 relaxation, 3 runs (spin-polarised): from 25 s (15 atoms, 4×4×4 k-mesh, 2 steps) to 65 s (30 atoms, 32 k-points, 2 steps) on 16 vCPUs (Intel Xeon), summing to 2.0 min.", "Our DFT code, r²SCAN+U+rVV10 single point with band energies, 3 runs (15 atoms, spin-polarised): from 25 s (2×2×2 k-mesh, bands at 7 k-points) to 32 s (4×4×4 k-mesh, bands at 13 k-points) on 16 vCPUs (Intel Xeon), summing to 84 s.", "Our DFT code, r²SCAN+U+rVV10+SOC single point with band energies (15 atoms, 2×2×2 k-mesh, bands at 7 k-points): 51 s on 16 vCPUs (Intel Xeon).", "Together these used 83 vCPU-minutes."]}}